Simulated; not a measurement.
{"formula": "Hf2ON2", "space_group": "P1", "property": "spin–orbit splittings at the band edges", "method": {"name": "r²SCAN with spin–orbit coupling", "program": "dft", "known_error": "In our tests on 11 semiconductors with no atom heavier than tellurium, r²SCAN's split-off energies were typically 5% under the measured ones (in Carrier and Wei, arXiv:cond-mat/0403409), while its gaps are usually too narrow, and its spin splittings have had only one test against measurement (Sakano et al., arXiv:1205.3005)."}, "notes": ["The bands, and so the gap, were made self-consistent with spin–orbit coupling, with no atom moved.", "Coordinates of k are in the reciprocal axes of the conventional cell.", "The remaining notes are on the crystal's structure and ground state.", "The gap in r²SCAN is typically 20 to 30% too narrow, by our tests."], "values": {"r²SCAN_gap_without_the_coupling_eV": 2.37, "r²SCAN_gap_with_the_coupling_eV": 2.35, "valence_top_at": "near k = (0.23, 0.23, −0.21)", "conduction_bottom_at": "Γ", "valence_spin_splitting_meV": 23, "conduction_spin_splitting_meV": 0, "conduction_spin_splitting_coefficient_α_eV_Å": 0.09}, "structure": {"cell": {"a": 8.693, "b": 8.703, "c": 8.711, "alpha": 109.41, "beta": 109.48, "gamma": 109.4}, "sites": [["Hf", "1a", 0, 0, 0], ["Hf", "1a", 0.0041, 0.4779, 0.4836], ["Hf", "1a", 0.0356, 0.2459, 0.776], ["Hf", "1a", 0.2165, 0.453, 0.2399], ["Hf", "1a", 0.2462, 0.6942, 0.9542], ["Hf", "1a", 0.2524, 0.2067, 0.4536], ["Hf", "1a", 0.2951, 0.0305, 0.7478], ["Hf", "1a", 0.4741, 0.7377, 0.6999], ["Hf", "1a", 0.4897, 0.4702, 0.9807], ["Hf", "1a", 0.5128, 0.9926, 0.5034], ["Hf", "1a", 0.534, 0.238, 0.2771], ["Hf", "1a", 0.7265, 0.9631, 0.2468], ["Hf", "1a", 0.7457, 0.7738, 0.5276], ["Hf", "1a", 0.7542, 0.2757, 0.0286], ["Hf", "1a", 0.7777, 0.5151, 0.7393], ["Hf", "1a", 0.9594, 0.7292, 0.2002], ["O", "1a", 0.0379, 0.9679, 0.7528], ["O", "1a", 0.059, 0.7664, 0.0136], ["O", "1a", 0.2295, 0.7636, 0.7345], ["O", "1a", 0.2308, 0.9407, 0.4548], ["O", "1a", 0.4503, 0.9522, 0.2138], ["O", "1a", 0.5137, 0.7352, 0.9625], ["O", "1a", 0.739, 0.7102, 0.2642], ["O", "1a", 0.7595, 0.5234, 0.4709], ["N", "1a", 0.0152, 0.5399, 0.2708], ["N", "1a", 0.2422, 0.4559, 0.5083], ["N", "1a", 0.2614, 0.2543, 0.7178], ["N", "1a", 0.2722, 0.2238, 0.2147], ["N", "1a", 0.2792, 0.5072, 0.0386], ["N", "1a", 0.4709, 0.7168, 0.4452], ["N", "1a", 0.4878, 0.2491, 0.0245], ["N", "1a", 0.5374, 0.2593, 0.5338], ["N", "1a", 0.5427, 0.0201, 0.7604], ["N", "1a", 0.7314, 0.4842, 0.9493], ["N", "1a", 0.7317, 0.7476, 0.7637], ["N", "1a", 0.7742, 0.2159, 0.2572], ["N", "1a", 0.7764, 0.0304, 0.5217], ["N", "1a", 0.954, 0.2124, 0.9752], ["N", "1a", 0.9657, 0.9928, 0.2287], ["N", "1a", 0.9894, 0.4497, 0.721]], "relaxed_in": "r²SCAN", "starting_structure": "a calculated one from the Materials Project"}, "ground_state": {"method": "r²SCAN", "program": "dft", "energy_above_hull_meV_per_atom": 2, "magnetic_order": "none"}, "notes_on_the_results": {"notes": ["Without the coupling, neither edge is a threefold level that lies clear of the other bands, so no split-off energy is given.", "Spins at the valence edge: the band's two branches lie 23 meV apart, with their spins roughly along [1 1 0]. The edge is a valley away from the k-points at which time reversal makes them meet, so it has no linear coefficient. Of such points the band comes nearest to the edge at Γ, 59 meV lower, near which its branches part by 2αk, with α of 0.10 eV Å roughly along [1 0 −2], 0.05 roughly along [1 2 1], and next to nothing at right angles to both.", "Spins at the conduction edge: the band's two branches lie within 1 meV of each other. Near Γ they part by 2αk, with a linear coefficient α of 0.09 eV Å roughly along [2 1 −1], under 0.05 roughly along [3 −2 2], and next to nothing at right angles to both. The spins mix Rashba's pattern with a radial one. Their component along any one axis makes up at most 79% of their squared length, with each direction of k weighted by its splitting squared. Rashba's pattern makes up 31% of the spins' squared length, with the same weights."]}, "run_times": {"this_property": ["r²SCAN+SOC single point with band energies (40 atoms, 3×3×3 k-mesh, with a search for the band edges over many further k-points): 9.1 min on 16 vCPUs (AMD EPYC)."]}}